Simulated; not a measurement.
{"formula": "LaAg", "space_group": "Pnma", "property": "relaxed structure and formation energy", "method": {"name": "r²SCAN", "program": "dft", "known_error": "On alloys and other crystals with few anions or none in our tests, it missed measured formation enthalpies by 0.05 eV per atom and volumes by 1.5% on average. Its competing phases and elements may have used any of our builds. Put on one zero, their energies agreed within 0.13 meV per atom in nine of ten, but about one magnetic run in fifty ended in another state."}, "notes": ["A learned potential took the relaxation's first steps, and DFT finished it. No distortion of lower symmetry was looked for, except any that an order of spins or orbitals brings, so the crystal may be unstable against one.", "The hull is built from a list of measured and predicted phases of these elements, in the same method. Most of those were relaxed by a learned potential and then loosely by DFT, which in a few left the potential's cell as it was.", "In our tests the cohesive energies of 22 transition metals missed by 0.4 eV per atom on average, and a compound carries its elements' errors in proportion.", "The states at the Fermi level are averaged over about 0.1 eV.", "The formation energy is relative to double hcp La and fcc Ag."], "values": {"formation_energy_eV_per_atom": -0.268, "energy_above_hull_meV_per_atom": 0, "cohesive_energy_eV_per_atom": 3.67, "band_gap_eV": 0.0, "states_at_fermi_level_per_eV_per_atom": 0.62, "unenhanced_sommerfeld_coefficient_mJ_per_K2_per_mol_of_atoms": 1.46, "density_g_per_cm3": 7.15, "volume_Å3_per_atom": 28.66, "magnetic_order": "none", "dimensions_of_bonding": 3, "is_polar": false, "nearest_neighbours_Å": {"Ag–Ag": 2.99, "La–Ag": 3.18}, "neighbours": {"La": "7 Ag (3 at 3.18, 2 at 3.31 and 2 at 3.32 Å) and 8 La (4 at 4.02, 2 at 4.06 and 2 at 4.13 Å)", "Ag": "2 Ag at 2.99 Å and 7 La (3 at 3.18, 2 at 3.31 and 2 at 3.32 Å)"}, "lowest_mixture_of_other_formulas": [{"formula": "LaAg2", "space_group": "Imma", "share_of_atoms": 0.5, "formation_energy_eV_per_atom": -0.3, "structure_is_from": "the Materials Project"}, {"formula": "La2Ag", "space_group": "Pnma", "share_of_atoms": 0.5, "formation_energy_eV_per_atom": -0.181, "structure_is_by_analogy": true}], "energy_above_that_mixture_meV_per_atom": -28}, "measured": ["Measured on LaAg (CsCl type, Pm-3m): Sommerfeld coefficient 3.85 mJ/(K²·mol of atoms).", "Measured on LaAg (Pm-3m): band gap 0 eV (a metal, no gap).", "Measured on LaAg (Pm-3m): volume 26.58 Å³/atom (diffraction)."], "structure": {"cell": {"a": 7.761, "b": 4.964, "c": 5.952}, "sites": [["La", "4c", 0.1807, 0.25, 0.1313], ["Ag", "4c", 0.0373, 0.25, 0.631]], "relaxed_in": "r²SCAN", "before_relaxation": {"source": "a calculated one from the Open Quantum Materials Database", "space_group": "Pnma", "cell": {"a": 7.636, "b": 4.95, "c": 6.03}, "sites": [["La", "4c", 0.1799, 0.25, 0.1362], ["Ag", "4c", 0.0387, 0.25, 0.6354]]}}, "notes_on_the_results": {"notes": ["Another structure of this formula, one from the Materials Project in space group Pm-3m, lies 9 meV per atom above the crystal.", "No lower state came from starting with parallel or opposed spins. The first, coarse run had moments, which died in the relaxation."]}, "run_times": {"relaxation_and_ground_state": ["The learned potential PET-MAD, first guess at the structure, which DFT may not use (8 atoms): 9 s on 4 vCPUs (AMD EPYC).", "r²SCAN single point, 10 runs (8 atoms): from 11 s (144 k-points, light settings) to 35 s (144 k-points, spin-polarised, light settings) on 4 vCPUs (AMD EPYC), summing to 4.3 min.", "r²SCAN single point, 2 runs (16 atoms, 105 k-points, spin-polarised, light settings): 22 to 23 s each on 16 vCPUs (AMD EPYC).", "r²SCAN relaxation, 2 runs (8 atoms, 160 k-points, spin-polarised, 8 steps): 35 to 38 s each on 16 vCPUs (AMD EPYC).", "r²SCAN single point with band energies (8 atoms, 200 k-points, bands at 180 k-points): 11 s on 16 vCPUs (AMD EPYC).", "Together these used 52 vCPU-minutes."]}}